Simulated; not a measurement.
{"formula": "Mg2Pd5As", "space_group": "Pbam", "property": "plasma frequency and Fermi velocity", "method": {"name": "r²SCAN", "program": "The DFT code and BoltzTraP2 26.3.1", "known_error": "In our tests on 28 metals, its plasma frequencies missed the measured ones by 13% in the median and were mostly too high, most of all in the magnets Fe and FeSn, at 1.7 and 2.6 times the measured."}, "notes": ["BoltzTraP2 interpolated the bands from 1020 irreducible k-points. The sums over the Fermi surface are at 300 K, without spin–orbit coupling. The plasma frequency is Drude's, unscreened. All electrons are taken to have one mean free path λ, which isn't calculated. Correlations that make electrons heavier are left out."], "structure": {"cell": {"a": 5.495, "b": 10.674, "c": 4.129}, "sites": [["Mg", "4g", 0.1683, 0.1441, 0], ["Pd", "2b", 0, 0, 0.5], ["Pd", "4g", 0.1871, 0.3958, 0], ["Pd", "4h", 0.0731, 0.7382, 0.5], ["As", "2d", 0, 0.5, 0.5]], "relaxed_in": "r²SCAN", "starting_structure": "a calculated one from the Alexandria database"}, "values": {"plasma_frequency_eV": 3.5, "rms_fermi_velocity_1e5_m_per_s": 4.29, "resistivity_times_mean_free_path_1e-16_ohm_m2": 18.9, "lowest_plasma_frequency_eV": 3.06, "highest_plasma_frequency_eV": 3.79, "resistivity_times_mean_free_path_along_best_axis_1e-16_ohm_m2": 16.1, "resistivity_times_mean_free_path_along_worst_axis_1e-16_ohm_m2": 24.8}, "ground_state": {"method": "r²SCAN", "program": "dft", "energy_above_hull_meV_per_atom": 0, "magnetic_order": "none"}, "notes_on_the_results": {"notes": ["The plasma frequency is 3.79 eV along a, 3.61 along c and 3.06 along b, with a root mean square of 3.50. On their own k-mesh, these sums have 0.39 states per eV and atom at the Fermi level.", "The resistivity times λ is 16.1 × 10⁻¹⁶ Ω m² along a, 17.8 along c and 24.8 along b, with a harmonic mean of 18.9."]}, "run_times": {"this_property": ["r²SCAN single point with band energies, 8 runs (16 atoms, 180 k-points): from 12 s (bands at 64 k-points) to 58 s (bands at 510 k-points) on 16 vCPUs, summing to 4.4 min.", "BoltzTraP2, band interpolation and Boltzmann transport, 4 runs (16 atoms): from 3 s (6 bands, 64 irreducible k-points) to 7 s (7 bands, 1,020 irreducible k-points) on 4 vCPUs (Intel Xeon), summing to 17 s.", "Together these used 71 vCPU-minutes."]}}